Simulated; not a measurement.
{"formula": "NiPd6Zn2", "space_group": "P4_2/mnm", "property": "magnetic ground state among collinear orders", "method": {"name": "r²SCAN", "program": "dft", "known_error": "On metals of V to Ni other than oxides and halides in our tests, it told rightly whether a magnet has a net moment or is an antiferromagnet in 82 of 96, made strong magnets' net moments 14% too large on average, and gave moments to 13 of 22 that have no magnetic order. Its competing phases and elements may have used any of our builds. Put on one zero, their energies agreed within 0.13 meV per atom in nine of ten, but about one magnetic run in fifty ended in another state."}, "notes": ["The moments are spins alone, and a site's is that within a sphere whose radius is about 0.4 of its atom's shortest bond.", "A label such as Pd1 counts that element's sites, in the structure's order.", "Moments that are too large can reverse the polarisation's sign, as they do in iron.", "In our tests r²SCAN made most magnetic metals' net moments too large, a few by over half. A weak moment can be several times too large, and even a large one may not be real."], "caution": "Some of these results are doubtful; see the notes after them.", "values": {"magnetic_order": "ferromagnetic", "kind_of_order_is_decided_in_this_method": true, "net_moment_μB_per_formula_unit": 1.29, "magnetisation_T": 0.12, "site_moments_μB": {"Ni": 1.08, "Pd1": 0.07, "Pd2": 0.05}, "spin_polarisation_at_fermi_level_percent": -41, "list_of_orders": [{"order": "parallel spins", "energy_meV_per_magnetic_atom": 0}, {"order": "spins opposed in none of the Ni–Ni pairs at 4.05 Å and 1/4 at 5.96 Å", "energy_meV_per_magnetic_atom": 19.5}, {"order": "spins opposed in all of the Ni–Ni pairs at 4.05 Å and half at 5.96 Å", "energy_meV_per_magnetic_atom": 25}, {"order": "spins opposed in none of the Ni–Ni pairs at 4.05 Å and all at 5.96 Å", "energy_meV_per_magnetic_atom": 28}]}, "structure": {"cell": {"a": 7.927, "c": 4.048}, "sites": [["Ni", "2a", 0, 0, 0], ["Pd", "4f", 0.3643, 0.3643, 0], ["Pd", "8i", 0.0204, 0.324, 0], ["Zn", "4g", 0.3091, 0.6909, 0]], "relaxed_in": "r²SCAN", "starting_structure": "a calculated one from the Alexandria database"}, "ground_state": {"method": "r²SCAN", "program": "dft", "energy_above_hull_meV_per_atom": 13}, "notes_on_the_results": {"notes": ["By their coarse meshes of k-points, the list's energies can be several meV off.", "The polarisation is averaged over about 0.1 eV, and is negative since it favours the minority spin.", "This is the lowest state found from six collinear starts. The list's distances and energies, per Ni, are from rougher runs with fewer k-points, on the structure relaxed from parallel spins. With the two compared states relaxed and with the full k-points, the best other state (spins opposed in none of the pairs at 4.05 Å and all at 5.96 Å) lies 17.9 meV per Ni higher. The list leaves out further states, from +31 up."]}}